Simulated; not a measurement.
{"series": "Al(Me-amd)I* → Al(Me-amd)* + I* (Me-amd is N,N'-dimethylacetamidinate, C4H9N2), on the clean faces of conductors", "what_changes": "the face", "about": "These values are gathered from the members' own records, and the series may have further members that aren't given here. A pair of members is compared in the methods that have both. The methods disagree on it if two put it in opposite orders, each by more than any stated margin, and it's otherwise too close to tell if one is within that margin. Signs are counted likewise. A percentage is null where the mean size is within the margin. Agreement between methods doesn't show that they're right.", "quantities": [{"quantity": "the reaction's energy, in eV", "methods_and_checks": ["Plane-wave PAW DFT. rev-vdW-DF2 made the structures and vibrations, from starts that learned potentials proposed, and r²SCAN+rVV10, optB88-vdW and RPBE are single points on those structures. optB88-vdW is close kin to rev-vdW-DF2, so their agreement shows little, and RPBE has no dispersion, so it binds large fragments too weakly. A star marks what is adsorbed. Each fragment is alone in its cell on a clean face, where a film that grows is crowded and rough. Energies are electronic, with no zero-point energy unless they say so. Against 9 binding energies of H, O and small molecules on Ru, Rh and Ir, derived from measurements, the mean absolute error was 0.33 eV (29% of the mean size) in rev-vdW-DF2, 0.49 (43%) in r²SCAN+rVV10, 0.33 (29%) in optB88-vdW and 0.29 (25%) in RPBE. In rev-vdW-DF2, all of them were too strong. RPBE's error is mostly that of NH₃ and two alkanes, which it binds too weakly or not at all. In rev-vdW-DF2, 7 differences between them of over 0.2 eV (0.61 on average) were 25% off, and 100% had the right sign. So rev-vdW-DF2 missed our pass mark (0.2 eV and 25%, with differences under 50% off and 85% right in sign). Trends between faces are barely tested. No measured case had a halogen, a precursor or a large ligand, or was on Mo or a compound. In all 26 whole reactions that were checked against tabulated enthalpies (of metal halides, carbonyls and RuO₄), all four methods put the way from the gaseous precursor to the film too far uphill, by a mean 1.6 to 1.9 eV a molecule (47% to 57% of the mean size). Their spread doesn't show this error, and how it's shared among the steps is unknown."], "members": [{"member": "Al₃Sc(111)", "rev-vdW-DF2": 0.07, "r²SCAN+rVV10": -0.04, "optB88-vdW": 0.08, "RPBE": 0.11}, {"member": "CoAl(110)", "note": "Al(Me-amd)I* is 0.37 eV higher in rev-vdW-DF2 in the lowest pose found with no bond past the usual limit.", "rev-vdW-DF2": -0.03, "r²SCAN+rVV10": -0.04, "optB88-vdW": -0.02, "RPBE": -0.15}, {"member": "IrAl(110)", "rev-vdW-DF2": -0.31, "r²SCAN+rVV10": -0.39, "optB88-vdW": -0.23, "RPBE": -0.37}, {"member": "NiAl(100)", "rev-vdW-DF2": -0.2, "r²SCAN+rVV10": -0.21, "optB88-vdW": -0.11, "RPBE": 0.02}, {"member": "NiAl(110)", "rev-vdW-DF2": 0.01, "r²SCAN+rVV10": -0.15, "optB88-vdW": 0.13, "RPBE": -0.32}, {"member": "Ni₂Al₃(10-11)", "rev-vdW-DF2": 0.02, "r²SCAN+rVV10": 0.04, "optB88-vdW": 0.09, "RPBE": 0.24}, {"member": "RhAl(110)", "note": "Al(Me-amd)I* has a pose 0.26 eV lower in rev-vdW-DF2 that counts as broken, though its Al–I distance is only 3.49 Å, so its energy depends on where a bond is taken to end.", "rev-vdW-DF2": -0.38, "r²SCAN+rVV10": -0.44, "optB88-vdW": -0.31, "RPBE": -0.42}, {"member": "η₂-CuAl(001)", "rev-vdW-DF2": 0.59, "r²SCAN+rVV10": 0.82, "optB88-vdW": 0.59, "RPBE": 0.77}, {"member": "θ-CuAl₂(001)", "rev-vdW-DF2": 0.31, "r²SCAN+rVV10": 0.26, "optB88-vdW": 0.38, "RPBE": 0.49}, {"member": "θ-CuAl₂(101)", "rev-vdW-DF2": -0.1, "r²SCAN+rVV10": -0.24, "optB88-vdW": 0.01, "RPBE": -0.13}], "agreement": {"margin": 0.05, "all methods but RPBE": {"on_each_member's_sign": {"agree": 5, "disagree": 1, "too_close_to_tell": 4}, "on_each_pair's_order": {"agree": 36, "disagree": 1, "too_close_to_tell": 8}}, "all methods": {"on_each_member's_sign": {"agree": 4, "disagree": 1, "too_close_to_tell": 5}, "on_each_pair's_order": {"agree": 32, "disagree": 5, "too_close_to_tell": 8}}, "r²SCAN+rVV10 against rev-vdW-DF2": {"on_each_member's_sign": {"agree": 6, "disagree": 0, "too_close_to_tell": 4}, "on_each_pair's_order": {"agree": 38, "disagree": 0, "too_close_to_tell": 7}, "mean_difference": -0.037, "mean_absolute_difference_as_percent_of_the_mean_size": 43.1, "mean_absolute_difference_in_changes_between_members_as_percent_of_their_mean_size": 36.1}, "optB88-vdW against rev-vdW-DF2": {"on_each_member's_sign": {"agree": 6, "disagree": 0, "too_close_to_tell": 4}, "on_each_pair's_order": {"agree": 39, "disagree": 0, "too_close_to_tell": 6}, "mean_difference": 0.063, "mean_absolute_difference_as_percent_of_the_mean_size": 31.2, "mean_absolute_difference_in_changes_between_members_as_percent_of_their_mean_size": 14.9}, "RPBE against rev-vdW-DF2": {"on_each_member's_sign": {"agree": 6, "disagree": 0, "too_close_to_tell": 4}, "on_each_pair's_order": {"agree": 34, "disagree": 4, "too_close_to_tell": 7}, "mean_difference": 0.026, "mean_absolute_difference_as_percent_of_the_mean_size": 70.3, "mean_absolute_difference_in_changes_between_members_as_percent_of_their_mean_size": 62.5}}}, {"quantity": "the barrier, as the rise from the reactants to the highest of them, the top and the products, in eV", "methods_and_checks": ["Plane-wave PAW DFT. rev-vdW-DF2 made the structures and vibrations, from starts that learned potentials proposed, and r²SCAN+rVV10, optB88-vdW and RPBE are single points on those structures. optB88-vdW is close kin to rev-vdW-DF2, so their agreement shows little, and RPBE has no dispersion, so it binds large fragments too weakly. A star marks what is adsorbed. Each fragment is alone in its cell on a clean face, where a film that grows is crowded and rough. Energies are electronic, with no zero-point energy unless they say so. Against 15 barriers of small molecules on Ru, Rh, Ir and NiAl, derived from measurements (three are those of functionals that match molecular beams, one of them RPBE), the mean absolute error was 0.41 eV (46% of the mean size) in rev-vdW-DF2, 0.50 (55%) in r²SCAN+rVV10, 0.35 (39%) in optB88-vdW and 0.16 (18%) in RPBE. On average rev-vdW-DF2 put the 7 from the gas 0.56 eV (77%) too low, the 5 splittings on the surface 0.29 eV (31%) too low and the 3 recombinations 0.28 eV (22%) too high. In rev-vdW-DF2, 29 differences between them of over 0.2 eV (0.87 on average) were 58% off, and 86% had the right sign. So rev-vdW-DF2 missed our pass mark (0.2 eV and 25%, with differences under 50% off and 85% right in sign). RPBE met it. Trends between faces are barely tested. No measured case had a halogen, a precursor or a large ligand, or was on Mo or a silicide. In all 26 whole reactions that were checked against tabulated enthalpies (of metal halides, carbonyls and RuO₄), all four methods put the way from the gaseous precursor to the film too far uphill, by a mean 1.6 to 1.9 eV a molecule (47% to 57% of the mean size). Their spread doesn't show this error, and how it's shared among the steps is unknown."], "members": [{"member": "Al₃Sc(111)", "rev-vdW-DF2": 0.15, "r²SCAN+rVV10": 0.14, "optB88-vdW": 0.17, "RPBE": 0.11}, {"member": "CoAl(110)", "note": "The Al–I distance is already 3.46 Å in the minimum before this saddle, as such a bond is stretched in the reactant too. Al(Me-amd)I* is 0.37 eV higher in rev-vdW-DF2 in the lowest pose found with no bond past the usual limit.", "rev-vdW-DF2": 0.17, "r²SCAN+rVV10": 0.18, "optB88-vdW": 0.15, "RPBE": 0.13}, {"member": "IrAl(110)", "rev-vdW-DF2": 0.1, "r²SCAN+rVV10": 0.1, "optB88-vdW": 0.12, "RPBE": 0.1}, {"member": "NiAl(100)", "r²SCAN+rVV10": 0.52, "optB88-vdW": 0.51, "RPBE": 0.72}, {"member": "NiAl(110)", "note": "On a rigid slab the saddle has no imaginary mode, so its lowest one is left out of the rates.", "rev-vdW-DF2": 0.17, "r²SCAN+rVV10": 0.11, "optB88-vdW": 0.23, "RPBE": 0.0}, {"member": "Ni₂Al₃(10-11)", "rev-vdW-DF2": 0.42, "r²SCAN+rVV10": 0.52, "optB88-vdW": 0.46, "RPBE": 0.5}, {"member": "RhAl(110)", "note": "Al(Me-amd)I* has a pose 0.26 eV lower in rev-vdW-DF2 that counts as broken, though its Al–I distance is only 3.49 Å, so its energy depends on where a bond is taken to end.", "rev-vdW-DF2": 0.01, "r²SCAN+rVV10": 0.0, "optB88-vdW": 0.03, "RPBE": 0.02}, {"member": "η₂-CuAl(001)", "note": "On a rigid slab the saddle has no imaginary mode, so its lowest one is left out of the rates.", "rev-vdW-DF2": 0.59, "r²SCAN+rVV10": 0.82, "optB88-vdW": 0.59, "RPBE": 0.77}, {"member": "θ-CuAl₂(001)", "rev-vdW-DF2": 0.46, "r²SCAN+rVV10": 0.48, "optB88-vdW": 0.53, "RPBE": 0.64}, {"member": "θ-CuAl₂(101)", "rev-vdW-DF2": 0.22, "r²SCAN+rVV10": 0.21, "optB88-vdW": 0.25, "RPBE": 0.0}]}]}